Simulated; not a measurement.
{"formula": "Ba2(BO3)Br", "space_group": "P-3m1", "property": "point defect", "of": {"defect": "interstitial O"}, "method": {"name": "HSE06 supercell at one k-point, with the atoms held where r²SCAN left them after a search in PBEsol, and corrected for its size", "program": "VASP 6.6.1, with our DFT code for the band gap and the permittivities, and pydefect 0.10.1 for the correction"}, "notes": ["Charges from 0 to −2 were calculated, in a supercell of 56 atoms whose images lie 11.1 Å apart. There, at one mean-value k-point, away from Γ, VASP relaxed nine defect structures with PBEsol, and then, with r²SCAN, the best at each charge that the defect held. A relaxation stops, often at its first step in the second functional, once it is predicted to gain under 4 meV more in the first or 8 meV in the second, and that gain is counted. One that runs out of steps may have up to 50 meV left. The size correction (after Kumagai and Oba) uses a static permittivity of 7.5 to 9.5 by axis.", "Each charge's spin was chosen at a k-point that splits degenerate levels, and in PBEsol unless another came close there, so a higher one may be the true one. Only its likeliest places were calculated, so a lower one may have been missed. Only the nearest neighbours are listed, so longer bonds may be left out.", "The remaining notes are on the crystal's structure and ground state.", "The gap in r²SCAN is typically 20 to 30% too narrow, by our tests."], "caution": "Some of these results are doubtful; see the notes after them.", "values": {"host_band_gap_eV": 4.89, "stable_charges": [0, -1, -2], "further_charges_may_be_stable": true, "transition_levels": [{"charges": "0/-1", "above_valence_band_eV": 2.14, "below_conduction_band_eV": 2.75}, {"charges": "-1/-2", "above_valence_band_eV": 2.21, "below_conduction_band_eV": 2.68}]}, "structure": {"cell": {"a": 5.527, "c": 11.089}, "sites": [["Ba", "2d", "1/3", "2/3", 0.0733], ["Ba", "2d", "1/3", "2/3", 0.7019], ["B", "2c", 0, 0, 0.1322], ["O", "6i", 0.1449, 0.8551, 0.8681], ["Br", "2d", "1/3", "2/3", 0.3874]], "relaxed_in": "r²SCAN", "starting_structure": "a calculated one from the Open Quantum Materials Database"}, "ground_state": {"method": "r²SCAN", "program": "our DFT code", "energy_above_hull_meV_per_atom": 0, "magnetic_order": "none"}, "notes_on_the_results": {"notes": ["VASP then ran HSE06 on three of the defect's structures and on the perfect cell, with the atoms held. Those are the states that were stable in r²SCAN or might become so, and the hybrid hasn't tested any other charge. The valence-band top is the perfect cell's highest level, moved by r²SCAN's step from its k-point to the true top, and the gap of 4.9 eV is HSE06's by our DFT code.", "As the Fermi level rises through the gap, the defect's charge goes from 0 to −1, then −2. (0/−1) lies 2.14 eV above the valence-band top and 2.75 eV below the conduction-band bottom. (−1/−2) lies 2.21 eV above the valence-band top and 2.68 eV below the conduction-band bottom. No positive state was found to be stable in the gap.", "Counting from the valence-band top, the study from r²SCAN's energies, in the same gap, has (0/−1) at 1.91 eV; (−1/−2) at 2.24 eV.", "At a charge of −2, it has 1 B at 1.48 Å. At a charge of −1, with one unpaired electron and 95% of the atoms' spin on two O, it has 1 B at 1.51 Å. At a charge of 0, it has 1 Br at 1.82 Å.", "No run was made at a positive charge, since the search stops where PBEsol shows no level of the defect's own for more holes, so such a state isn't ruled out.", "The charge −1 is stable by only 0.03 eV, which is within this method's error, so it may not be stable at all. HSE06 often makes so wide a gap too narrow, by a few tenths of an eV or, in the widest, by over 2 eV, so levels may lie further from one edge or both than is given, and one just inside the true gap may be missed."], "on_the_method": {"known_error": "This sort of defect wasn't checked systematically, but donors' levels deeper than 0.1 eV were 0.3 eV from measured ones on average, and anion vacancies' 0.5 eV."}}, "run_times": {"this_property": ["Our DFT code, r²SCAN single point (14 atoms, 36 k-points): 6 s on 4 vCPUs (Intel Xeon).", "Our DFT code, HSE06 single point with band energies (14 atoms, 36 k-points, bands at 1 k-point): 27 s on 16 vCPUs (Intel Xeon).", "Our DFT code, r²SCAN single point with band energies (14 atoms, 81 k-points, bands at 4 k-points): 6 s on 4 vCPUs (Intel Xeon).", "Our DFT code, r²SCAN DFPT Γ-point phonons, permittivity and Born charges with their ground state (14 atoms, 36 k-points, further k-points of its own for the field's response): 22 s on 16 vCPUs (AMD EPYC).", "pydefect, finite-size charge corrections, 8 runs: 2 to 3 s each on 4 vCPUs, summing to 19 s.", "Its runs, timed or not, include those on the perfect crystal, and the semilocal search for the defect's structures."]}}